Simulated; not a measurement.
{"formula": "Zr4CON2", "space_group": "P2/m", "property": "optical response and colour of a metal", "method": {"name": "r²SCAN", "program": "dft", "known_error": "In our tests on 21 metals, its reflectance near 633 nm missed the measured one by 4 percentage points in the median, but by 19 to 28 in copper, TiN and AuAl₂, and in an earlier test by 38 in VN."}, "notes": ["The spectrum is that of independent particles, without local fields or spin–orbit coupling. The free electrons' damping isn't calculated, but taken as 0.1 eV. The transitions between bands are smeared by 0.1 eV, and their lifetimes, which would smooth peaks and dips, are left out.", "A reflectance is a flat surface's at normal incidence, and the colour is that of its mirror reflection in daylight. They and ε are means over polarisations. The film is free-standing and has that mean ε, and the sunlight is AM1.5G. The sphere is far smaller than the wavelength, and a value for a range is a mean over photon energy.", "The lowest plasmon is taken as the first energy at which ε₁ rises through zero with an ε₂ under 2, or under 5 if that zero is sharp. The strongest peak of energy loss can lie far higher. Over 8 eV ε₁ often grazes zero, so the plasmon can be many eV wide, and another zero could have counted. Its energy hasn't been tested against measurement."], "structure": {"cell": {"a": 5.642, "b": 3.266, "c": 5.681, "beta": 109.38}, "sites": [["Zr", "2m", 0.2624, 0, 0.767], ["Zr", "2n", 0.2527, 0.5, 0.2408], ["C", "1a", 0, 0, 0], ["O", "1f", 0, 0.5, 0.5], ["N", "1e", 0.5, 0.5, 0], ["N", "1g", 0.5, 0, 0.5]], "relaxed_in": "r²SCAN", "starting_structure": "a calculated one from the Alexandria database"}, "values": {"unscreened_plasma_energy_of_free_electrons_eV": 5.59, "least_unscreened_plasma_energy_over_polarisations_eV": 4.13, "polarisation_of_plasmon_and_onset": "in the direction in which the crystal conducts best", "lowest_plasmon_eV": 15.69, "interband_onset_eV": null, "reflectance_percent": {"450 nm": 47, "550 nm": 74, "633 nm": 78, "650 nm": 79}, "permittivity_at_633_nm": {"ε1": -12, "ε2": 9.3}, "interband_ε2": {"0.5 eV": 87, "0.75 eV": 36, "1 eV": 24, "1.25 eV": 24, "1.5 eV": 17, "2 eV": 8.5, "3 eV": 3.5, "5 eV": 4.6}, "plasmonic_quality_−ε1/ε2_at_633_nm": 1.3, "colour_CIELAB": {"L*": 88, "a*": -5, "b*": 22, "C*": 22}, "sunlight_absorbed_by_an_opaque_piece_percent": 28, "daylight_through_a_10_nm_film_percent": 46, "width_of_hyperbolic_range_eV": 0.0, "absorption_of_a_small_sphere_in_water_um2_per_um3": {"400 to 700 nm": 42, "700 to 1350 nm": 2.8}, "mean_interband_ε2_from_800_to_2500_nm": 32}, "ground_state": {"method": "r²SCAN", "program": "dft", "energy_above_hull_meV_per_atom": 48, "magnetic_order": "none"}, "notes_on_the_results": {"notes": ["The free electrons' plasma energy is 5.59 eV (6.6 along b, 5.8 at 11° from a and 4.1 at 30° from c). The plasmon is given for light polarised in the direction in which the crystal conducts best. That polarisation's ε₁ first rises through zero at 3.04 eV, but with an ε₂ of 2.8 that is too damped to count as a plasmon. With such a loss a zero counts only if its width is under a fifth of its energy, and this one's width is 0.83 eV. The lowest zero that is sharp, or has little loss, is the plasmon at 15.69 eV.", "For light polarised in the direction in which the crystal conducts best, the ε₂ of the transitions between bands is already over 1 at 0.3 eV, the lowest energy that is looked at, so no onset is given. A clear window, in which it stays under 1 just above the plasmon, is looked for only where the plasmon lies under 5 eV.", "At 633 nm, by axis, ε is −14 + 6.9i nearly perpendicular to the bc plane, −12 + 17i at 9° from c and −11 + 4.3i along b. Depending on the polarisation, the reflectance runs from 68 to 83%, a contrast of 15 points.", "Between 0.5 and 5 eV, a small sphere of it in water absorbs with its most prominent peak at 2.64 eV, where its cross-section for each volume is 77 μm² per μm³ and ε is −2.8 + 2.8i for the polarisation that absorbs most. The sphere's plasmon needs ε₁ near −3.5 and a small ε₂.", "From 0.87 eV to 1.34 eV, ε₁ is negative for one polarisation and positive for another, and that is the widest of several such stretches. But to count as hyperbolic it has to be larger in size than ε₂ in both, and no such range is 0.05 eV wide. Within that stretch it comes nearest at 1.08 eV, where ε is −50 + 18i along b and 10 + 31i nearly perpendicular to the ab plane."]}, "run_times": {"this_property": ["r²SCAN single point with independent-particle optics (8 atoms, 616 k-points, 308-point k-mesh for the optics, 89 bands, k·p interpolation between the k-points): 81 s on 4 vCPUs (AMD EPYC)."]}}